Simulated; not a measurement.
{"formula": "BaLaAgSe2S", "space_group": "Cmcm", "property": "band gap", "method": {"name": "HSE06, without phonons or spin–orbit coupling, but for the values that name the coupling", "program": "dft", "known_error": "In our tests on 80 compounds of Cu or Ag, HSE06 missed the measured gap by 0.35 eV on average, and was usually too narrow."}, "notes": ["HSE06's band edges were sought on its k-mesh, at points where the ground state's bands lie at or near their edges, and where its own levels pointed to a narrower gap. So a place that symmetry doesn't fix is usually taken from those bands, and is only rough.", "Coordinates of k are in the reciprocal axes of the conventional cell."], "structure": {"cell": {"a": 4.343, "b": 14.02, "c": 10.804}, "sites": [["Ag", "4c", 0, 0.4732, 0.25], ["Ba", "4c", 0, 0.7399, 0.25], ["La", "4a", 0, 0, 0], ["Se", "8f", 0, 0.3567, 0.0588], ["S", "4c", 0, 0.0755, 0.25]], "relaxed_in": "r²SCAN+rVV10", "starting_structure": "a calculated one from the Open Quantum Materials Database"}, "values": {"band_gap_eV": 2.31, "gap_type": "indirect", "valence_top_at": "Γ", "conduction_bottom_at": "zone-boundary point k = (0, 1, 0)", "least_direct_gap_eV": 2.7, "least_direct_gap_at": "near k = (0, 0.71, 0)", "band_gap_with_spin_orbit_eV": 2.24}, "ground_state": {"method": "r²SCAN+rVV10", "program": "dft", "energy_above_hull_meV_per_atom": 0, "band_gap_eV": 1.87, "magnetic_order": "none"}, "notes_on_the_results": {"notes": ["The gap with spin–orbit coupling is HSE06's, less the 0.07 eV that the coupling takes from the gap in r²SCAN on this structure."]}, "run_times": {"this_property": ["HSE06 single point with band energies (12 atoms, 48 k-points, bands at 2 k-points): 36 s on 16 vCPUs (AMD EPYC).", "r²SCAN single point, 2 runs (12 atoms): 12 s (48 k-points) and 18 s (144 k-points) on 4 vCPUs (AMD EPYC).", "r²SCAN single point with band energies (12 atoms, 48 k-points, bands at 52 k-points): 10 s on 16 vCPUs (AMD EPYC).", "r²SCAN single point with band energies, 2 runs (12 atoms, 48 k-points): 13 s (bands at 16 k-points) and 14 s (bands at 8 k-points) on 4 vCPUs (AMD EPYC).", "r²SCAN+SOC single point with band energies (12 atoms, 48 k-points, with a search for the band edges over many further k-points): 34 s on 16 vCPUs (AMD EPYC).", "Together these used 25 vCPU-minutes.", "Of these, the runs added for a study of the band edges with spin–orbit coupling (methods run: r²SCAN, r²SCAN+SOC) used 16 vCPU-minutes.", "A calculation may also rest on runs that weren't added for it."]}}